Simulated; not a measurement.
{"formula": "CdHfGeO5", "space_group": "C2/c", "property": "Bader charges", "method": {"name": "r²SCAN, with Bader's analysis of the density", "program": "our DFT code", "known_error": "In our tests on over 100 crystals, our DFT code's and VASP's mean charges of an element differed by 0.01 e in the median, and by about 0.3 e at most, in perchlorates, where our DFT code's match a calculation with all the electrons."}, "notes": ["A Bader charge is not an oxidation state: in a salt it's usually smaller, and in an alloy it also counts how the atoms share the space.", "Our own script averages the atoms' charges, and gives any maximum of the density on a bond between two like atoms of a non-metal or metalloid to those atoms.", "The values leave out spin–orbit coupling.", "The remaining notes are on the crystal's structure and ground state.", "The gap in r²SCAN is typically 20 to 30% too narrow, by our tests."], "caution": "The crystal's structure or ground state is in some doubt; see the notes after the results.", "structure": {"cell": {"a": 6.844, "b": 8.957, "c": 7.52, "beta": 113.85}, "sites": [["Cd", "4e", 0, 0.3303, 0.25], ["Hf", "4a", 0, 0, 0], ["Ge", "4e", 0, 0.6763, 0.25], ["O", "4e", 0, 0.0878, 0.25], ["O", "8f", 0.1122, 0.2099, 0.6267], ["O", "8f", 0.1775, 0.4487, 0.9161]], "relaxed_in": "r²SCAN", "starting_structure": "a calculated one from the Alexandria database"}, "values": {"mean_charges_e": {"Cd": 1.39, "Hf": 2.77, "Ge": 2.47, "O": -1.33}, "mean_basin_volumes_Å3": {"Cd": 15.7, "Hf": 9.8, "Ge": 7.8, "O": 14.4}}, "ground_state": {"method": "r²SCAN", "program": "our DFT code", "energy_above_hull_meV_per_atom": 42, "magnetic_order": "none"}, "notes_on_the_results": {"notes": ["The remaining notes are on the crystal's structure and ground state.", "The crystal's relaxation moved far from the starting structure."]}, "run_times": {"this_property": ["Our DFT code, r²SCAN single point with Bader charges (16 atoms, 180 k-points): 7 s on 16 vCPUs (AMD EPYC)."]}}